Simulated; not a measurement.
{"formula": "Sr2GaAlTe5", "space_group": "Cmc2_1", "property": "effective masses", "method": {"name": "r²SCAN+rVV10 without spin–orbit coupling or phonons, as the bare bands' conductivity masses, averaged over each edge's carriers at 300 K", "program": "The DFT code and BoltzTraP2 26.3.1", "known_error": "In our tests against HSE06 with spin–orbit coupling, r²SCAN's mean masses were 8% off for the electrons of 12 semiconductors and 13% off for the holes of nine, which were mostly too light."}, "notes": ["A carrier's mass is the harmonic mean over directions.", "The distance to the next band is the least at one k-point, among the states within 0.1 eV of the edge.", "Spin–orbit coupling on its heavy atoms can change the masses markedly.", "Coordinates of k are in the reciprocal axes of the conventional cell.", "The remaining notes are on the crystal's structure and ground state.", "Without spin–orbit coupling, a narrow gap in r²SCAN+rVV10 of a compound of Sb, Te, Hg or Tl can be too wide as well as too narrow.", "With spin–orbit coupling a gap in r²SCAN+rVV10 is usually too narrow, so it needn't be nearer the real one than the gap without."], "values": {"electron_mass_mₑ": 0.32, "electron_masses_by_direction_mₑ": {"along a": 0.14, "along c": 0.5, "along b": 2.2}, "electron_density_of_states_mass_mₑ": 0.48, "effective_density_of_conduction_states_at_300_K_per_cm3": 8.4e+18, "conduction_bottom_at": "zone-boundary point k = (0, 1, 0)", "distance_to_the_next_conduction_band_eV": 0.23, "hole_mass_mₑ": 0.76, "hole_masses_by_direction_mₑ": {"along a": 0.42, "along c": 0.93, "along b": 2.1}, "hole_density_of_states_mass_mₑ": 1.1, "effective_density_of_valence_states_at_300_K_per_cm3": 3e+19, "valence_top_at": "Γ", "distance_to_the_next_valence_band_eV": 0.01}, "structure": {"cell": {"a": 4.189, "b": 20.426, "c": 13.276}, "sites": [["Sr", "4a", 0, 0.1146, 0], ["Sr", "4a", 0, 0.1203, 0.3824], ["Ga", "4a", 0, 0.4341, 0.2291], ["Al", "4a", 0, 0.2294, 0.6568], ["Te", "4a", 0, 0.0417, 0.6167], ["Te", "4a", 0, 0.2806, 0.0164], ["Te", "4a", 0, 0.3105, 0.2937], ["Te", "4a", 0, 0.3558, 0.6886], ["Te", "4a", 0, 0.4943, 0.3995]], "relaxed_in": "r²SCAN+rVV10", "starting_structure": "a calculated one from the Alexandria database"}, "ground_state": {"method": "r²SCAN+rVV10", "program": "dft", "energy_above_hull_meV_per_atom": 72, "magnetic_order": "none"}, "run_times": {"this_property": ["r²SCAN+rVV10 single point with band energies, 6 runs (18 atoms, 80 k-points): from 26 s (bands at 28 k-points) to 96 s (bands at 246 k-points) on 16 vCPUs (AMD EPYC), summing to 7.1 min.", "BoltzTraP2, band interpolation and Boltzmann transport (18 atoms, 8 bands, 668 irreducible k-points): 21 s on 4 vCPUs (AMD EPYC).", "Together these used 1.9 vCPU-hours."]}}